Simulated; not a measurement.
{"subject": "Diffusion of one Sn adatom on monolayer 1T-HfSe₂", "series": ["Adatoms on monolayer 1T-HfSe₂, in which the adatom changes", "Sn adatoms on free-standing monolayers, in which the monolayer changes"], "substrate": "The cell has Hf₁₆Se₃₂ and one adatom, in 15.02 × 15.02 Å at 60°, and is 18.6 Å high. The sheet is free-standing, with no atom held, and its unstrained r²SCAN+rVV10 lattice constant is 3.755 Å. The clean slab was relaxed in each semilocal method, also from one random shake, which found nothing lower by over 0.02 eV.", "method": {"r²SCAN+rVV10": "Plane-wave PAW in the DFT code, with a cutoff of 450 eV (the middle of a smooth one), 2 × 2 k-points centred on Γ, Gaussian smearing of 0.01 eV extrapolated to zero, and a dipole correction. Spin is collinear, with a free moment. Each site and saddle is converged to 0.03 eV/Å on DFT's own forces, and each saddle's DFT curvature along its path is negative or nearly zero, unless a doubt says otherwise. Forces had an SCF tolerance of 1e-6 eV an atom, which is looser than the default. Each energy had the default, and the program's search for lower electronic states.", "rev-vdW-DF2": "Converged in the same way at its own lattice constant (-0.1%), with a cutoff of 420 eV. Its points began at r²SCAN+rVV10's, and it had no search of its own for other sites or paths.", "PBEsol": "Converged in the same way at its own lattice constant (-1.2%), with a cutoff of 420 eV. Its points began at r²SCAN+rVV10's, and it had no search of its own for other sites or paths.", "HSE06+D3(BJ)": "Single points on r²SCAN+rVV10's structures, at 420 eV, with the search for lower electronic states. D3 has its published weights, under which its coefficients can jump along a path, so the barriers are HSE06's without it. Only each route's highest saddle was repeated.", "search": "The learned potential PET-MAD-S v1.6.0 and then PET-OMat-S v1.0.0, corrected to this case's 21 r²SCAN+rVV10 points, proposed the structures. From 8 unlike places it found 2 sites and traced 2 paths between sites. Exchange with the surface's atoms isn't covered. Every energy here is DFT's, but which sites a saddle joins, and the stability of each point in other directions, rest on that corrected potential.", "left_out": "The energies have no zero-point or thermal part, and no spin–orbit coupling. The cell is neutral, and the surface has no defects but those named."}, "known_errors": ["Against 87 measured barriers on flat faces, mostly of metals, r²SCAN+rVV10's median error is 26% (0.08 eV), more often too high than too low, which misses our mark of 20%. Between cases that share an adatom or a substrate and differ by over 0.1 eV, it has the right order in 169 of 186 pairs, with a mean error of 47% of the mean difference. The measurements have errors too, and those of different laboratories sometimes differ severalfold. Only 9 of them aren't on metals (Ge(001), Si(001), TiO2(110), graphene), and there the median error is 31% (0.09 eV), or 26% in PBEsol.", "Against 26 measured adsorption energies of metal atoms, nearly all on metals, r²SCAN+rVV10's median error is 26% (0.53 eV; always guessing the measured median gives 15%), and it binds too strongly in 21. That misses our mark of 10%.", "A harder search from other starts, begun on another potential, was made for 10 random cases of this sort. It changed 1 of 8 barriers by over 0.03 eV (+0.03 eV), and 1 more had a value in only one of the searches. Rearranged structures are only met by chance, and it met one over 0.1 eV below the usual search's lowest in none of those cases. In one its lowest site was 0.4 eV (15%) higher.", "In 5 random cases on sheets, a wider cell changed barriers by a mean of 0.01 eV (2% of their mean size) and at most 0.02 eV, and adsorption energies by a mean of 0.03 eV (1% of their mean size) and at most 0.08 eV. In 1 case the larger cell gave no barrier."], "meanings": "An adsorption energy is from the clean slab and the free atom, and is negative where the atom binds. A barrier for hopping is the highest saddle on the lowest route that was found from the adatom's lowest site to a copy of it, less that site's energy. A structure counts as rearranged, and not as a site, if an atom of the slab has left its place, or if the adatom lies over 2 Å below where it would touch the slab from above (by covalent radii).", "doubts": ["Some of these results are doubtful; see the notes after them."], "energies_eV": {"barrier for hopping, in the easiest direction": {"r²SCAN+rVV10": 0.464, "rev-vdW-DF2": 0.452, "PBEsol": 0.495, "HSE06": 0.468}, "adsorption energy": {"r²SCAN+rVV10": -1.983, "rev-vdW-DF2": -2.31, "PBEsol": -2.686, "HSE06+D3(BJ)": -2.019}}, "agreement_between_methods": ["The barrier for hopping spans 0.043 eV among these 4 methods, or 9% of their mean size.", "The adsorption energy spans 0.703 eV among these 4 methods, or 31% of their mean size.", "They agree on the sign of each energy that more than one of them gives."], "rates_per_second": {"about": "At 25, 100, 250 and 400 °C, for crossing one copy of that saddle from the site that its barrier counts from, by transition-state theory with no tunnelling or recrossing. Every method takes r²SCAN+rVV10's prefactors, which treat the adatom alone, on a held slab, as a quantum harmonic oscillator. The prefactors haven't been checked against measurements, and an error of 0.1 eV in a barrier changes a rate 49-fold at 25 °C and 5.6-fold at 400 °C.", "hopping, in the easiest direction": {"prefactor": "3.9e12, 3.8e12, 3.8e12, 3.8e12 (from vibrations of 2.7, 2.7 and 4.0 THz at the site, and 2.7 and 2.9 THz across the saddle)", "r²SCAN+rVV10": "5.5e4, 2.1e6, 1.3e8, 1.3e9", "rev-vdW-DF2": "8.8e4, 3.0e6, 1.7e8, 1.6e9", "PBEsol": "1.7e4, 7.9e5, 6.5e7, 7.5e8", "HSE06": "4.7e4, 1.8e6, 1.2e8, 1.2e9", "fastest_over_slowest": "5.3, 3.8, 2.6, 2.1"}}, "routes_in_r²SCAN+rVV10": {"barrier for hopping, in the easiest direction": "Routes of this height span the whole plane. On the corrected potential one of them has 2 moves, of 2.2 and 2.2 Å, and advances by (-1.9, 3.2) Å."}, "sites_and_saddles_in_r²SCAN+rVV10": {"lowest site": {"place": "the site above Hf", "nearest_neighbours_A": "3 Se at 2.72, 1 Hf at 3.38", "height_over_the_clean_slab's_outermost_atom_A": 1.61, "most_displaced_atom_of_the_slab": "Hf, by 0.21 Å", "adatom's_Bader_charge_e": 0.96, "adatom's_Hirshfeld_moment_muB": 0.02, "cell's_moment_muB": 0.51, "atoms_around_the_adatom_A": "Sn 0.00 0.00 0.00; Se 0.00 -2.17 -1.64; Se 1.88 1.09 -1.64; Se -1.88 1.09 -1.64; Hf 0.00 0.00 -3.38; Se -3.75 -2.16 -1.60; Se 3.75 -2.16 -1.60; Se 0.00 4.33 -1.60"}, "saddle of the hop": {"energy_over_the_lowest_site_eV": 0.464, "place": "0.6 Å from the site above a chalcogen of the lower plane", "nearest_neighbours_A": "2 Se at 2.68, 1 Se at 3.23, 1 Hf at 3.83", "height_over_the_clean_slab's_outermost_atom_A": 1.79, "most_displaced_atom_of_the_slab": "Hf, by 0.14 Å", "adatom's_Bader_charge_e": 0.87, "adatom's_Hirshfeld_moment_muB": 0.32, "cell's_moment_muB": 0.54, "adatom's_rough_share_of_the_motion_along_the_path": 0.79, "atoms_around_the_adatom_A": "Sn 0.00 0.00 0.00; Se 0.53 1.89 -1.83; Se -1.37 -1.41 -1.83; Se 2.32 -1.35 -1.79; Hf -1.42 0.81 -3.46; Se -3.21 1.85 -1.79"}, "other site 1": {"energy_over_the_lowest_site_eV": 0.207, "place": "the site above a chalcogen of the lower plane", "nearest_neighbours_A": "3 Se at 2.70, 2 Hf at 3.89, 1 Hf at 3.90", "height_over_the_clean_slab's_outermost_atom_A": 1.58, "most_displaced_atom_of_the_slab": "Hf, by 0.13 Å", "adatom's_Bader_charge_e": 1.04, "adatom's_Hirshfeld_moment_muB": 0.0, "cell's_moment_muB": 0.5, "atoms_around_the_adatom_A": "Sn 0.00 0.00 0.00; Se 0.00 2.21 -1.55; Se 1.91 -1.11 -1.55; Se -1.91 -1.11 -1.55; Hf 1.93 1.11 -3.19; Hf -1.93 1.11 -3.19; Hf 0.00 -2.23 -3.19"}}, "clean_surface": {"band_edges_on_a_Γ_centred_3x3_mesh_from_the_vacuum_eV": {"r²SCAN+rVV10": [-5.9, -4.94], "HSE06+D3(BJ)": [-6.1, -4.78]}, "the_same_at_the_k_points_of_the_adatom's_runs,_which_can_miss_the_edges": {"r²SCAN+rVV10": [-5.9, -4.95], "HSE06+D3(BJ)": [-6.1, -4.78]}}, "free_atom": {"moment_muB": {"r²SCAN+rVV10": 2.0, "rev-vdW-DF2": 2.0, "PBEsol": 2.0, "HSE06+D3(BJ)": 2.0}, "has_fractional_occupations_in": ["rev-vdW-DF2", "PBEsol"]}, "notes_on_the_results": {"doubts": ["In r²SCAN+rVV10 the lowest site, saddle of the hop and other site 1 have partly filled or nearly touching levels, so the energy and moment there may depend on the cell and the k-mesh, and no polaron was sought.", "For the lowest site and saddle of the hop, the program warned in HSE06+D3(BJ) of excitonic instability.", "For the lowest site, the program warned in HSE06+D3(BJ) that the state's uneven filling of the k-points may be an artefact of exact exchange.", "In HSE06+D3(BJ) the lowest site and saddle of the hop have partly filled or nearly touching levels, so the energy and moment there may depend on the cell and the k-mesh, and no polaron was sought."]}, "run_times": ["r²SCAN+rVV10 scan of a sheet's lattice constant in the DFT code (3 atoms): 20 s on 8 vCPUs (AMD EPYC).", "r²SCAN+rVV10 relaxation of a clean slab (48 atoms): 264 s on 16 vCPUs (AMD EPYC).", "search for sites and paths on the learned potential PET-MAD-S v1.6.0 (49 atoms): 34 s on 8 vCPUs (Intel Xeon).", "r²SCAN+rVV10 single points that steer the search in the DFT code, 4 runs (49 atoms): 16 to 33 s each on one H100.", "search for sites and paths on the learned potential PET-OMat-S v1.0.0, corrected to the DFT points so far, 4 runs (49 atoms): 51 to 131 s each on 8 vCPUs (AMD EPYC, Intel Xeon).", "r²SCAN+rVV10 points that settle a minimum, and its search for lower states, in the DFT code, 2 runs (49 atoms): 34 to 47 s each on one H100.", "r²SCAN+rVV10 points that settle a saddle, and its search for lower states, in the DFT code, 2 runs (49 atoms): 57 to 73 s each on one H100.", "r²SCAN+rVV10 single point of a clean slab, with the search for lower states, in the DFT code (48 atoms): 236 s on 16 vCPUs (AMD EPYC).", "r²SCAN+rVV10 states of a free atom in the DFT code (1 atoms): 148 s on 8 vCPUs (AMD EPYC).", "r²SCAN+rVV10 single point of a clean slab, for its band edges, in the DFT code (48 atoms): 9 s on one H200.", "r²SCAN+rVV10 single points for the adatom's vibrations in the DFT code, 2 runs (49 atoms): 28 to 34 s each on one H100.", "rev-vdW-DF2 scan of a sheet's lattice constant in the DFT code (3 atoms): 25 s on 8 vCPUs (AMD EPYC).", "rev-vdW-DF2 relaxation of a clean slab, 2 runs (48 atoms): 17 to 152 s each on 16 vCPUs (AMD EPYC).", "rev-vdW-DF2 single point of a clean slab, with the search for lower states, in the DFT code (48 atoms): 123 s on 16 vCPUs (AMD EPYC).", "rev-vdW-DF2 states of a free atom in the DFT code (1 atoms): 54 s on 8 vCPUs (AMD EPYC).", "rev-vdW-DF2 points that settle a minimum, and its search for lower states, in the DFT code, 2 runs (49 atoms): 36 to 58 s each on one H100.", "rev-vdW-DF2 points that settle a saddle, and its search for lower states, in the DFT code (49 atoms): 45 s on one H100.", "PBEsol scan of a sheet's lattice constant in the DFT code (3 atoms): 18 s on 8 vCPUs (AMD EPYC).", "PBEsol relaxation of a clean slab, 2 runs (48 atoms): 10 to 121 s each on 16 vCPUs (AMD EPYC).", "PBEsol single point of a clean slab, with the search for lower states, in the DFT code (48 atoms): 105 s on 16 vCPUs (AMD EPYC).", "PBEsol states of a free atom in the DFT code (1 atoms): 70 s on 8 vCPUs (AMD EPYC).", "PBEsol points that settle a minimum, and its search for lower states, in the DFT code, 2 runs (49 atoms): 26 to 27 s each on one H100.", "PBEsol points that settle a saddle, and its search for lower states, in the DFT code (49 atoms): 41 s on one H100.", "HSE06+D3(BJ) single point of a clean slab, with the search for lower states, in the DFT code (48 atoms): 45 s on one H200.", "HSE06+D3(BJ) states of a free atom in the DFT code (1 atoms): 107 s on 8 vCPUs (AMD EPYC).", "HSE06+D3(BJ) single point of a clean slab, for its band edges, in the DFT code (48 atoms): 15 s on one H200.", "HSE06+D3(BJ) single points, with the search for lower states, in the DFT code (49 atoms): 135 s on one H100."]}